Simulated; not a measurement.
{"formula": "YCu4P3", "space_group": "P4/mmm", "property": "electric field gradients and quadrupole couplings", "method": {"name": "r²SCAN", "program": "dft", "known_error": "In our tests on 74 crystals, 83 quadrupole couplings of various elements lay typically 10% from the measured ones, and within 25% four times in five, though small ones can be far off."}, "notes": ["The gradients are for atoms at rest. Vzz is the tensor's principal value of largest size. A coupling is the size of eQVzz/h, for the isotope's tabulated quadrupole moment Q (Stone, IAEA, INDC(NDS)-0833, 2021). A site's number counts its element's sites in the structure's order."], "caution": "Some of these results are doubtful; see the notes after them.", "values": {"sites": {"Y": {"Vzz_1e21_V_per_m2": -0.29, "asymmetry": 0.0}, "Cu": {"Vzz_1e21_V_per_m2": 1.72, "asymmetry": 0.63, "Vzz_axis": "at right angles to c", "isotope": "63Cu", "quadrupole_coupling_size_MHz": 9.13, "highest_NQR_line_MHz": 4.86}, "P1": {"Vzz_1e21_V_per_m2": 1.29, "asymmetry": 0.0}, "P2": {"Vzz_1e21_V_per_m2": 7.71, "asymmetry": 0.0}}}, "structure": {"cell": {"a": 3.959, "c": 7.423}, "sites": [["Y", "1a", 0, 0, 0], ["Cu", "4i", 0, 0.5, 0.3207], ["P", "1b", 0, 0, 0.5], ["P", "2h", 0.5, 0.5, 0.1502]], "relaxed_in": "r²SCAN", "starting_structure": "a calculated one from the Alexandria database"}, "ground_state": {"method": "r²SCAN", "program": "dft", "energy_above_hull_meV_per_atom": 64, "magnetic_order": "none"}, "notes_on_the_results": {"notes": ["By Löwdin's projections, Cu's d orbitals hold 9.74 electrons, and dxy + dx²−y² − (dxz + dyz)/2 − dz² is 0.00, with z along the axis of Vzz. These counts move charge from anions to cations, so they compare only between sites with like neighbours, and to about 0.03 electron. A positive imbalance makes Vzz more positive, but uneven p orbitals, which aren't counted, often outweigh it.", "At Y, P1 and P2, a coarser mesh of k-points may change the gradient by up to a quarter, or by 0.04 × 10²¹ V/m² where it is small."]}, "run_times": {"this_property": ["r²SCAN single point with electric field gradients (8 atoms, 3,388 k-points): 11 s on 16 vCPUs (AMD EPYC).", "r²SCAN single point with electric field gradients (8 atoms, 1,536 k-points): 45 s on 4 vCPUs (Intel Xeon).", "r²SCAN single point (8 atoms, 810 k-points): 18 s on 4 vCPUs (AMD EPYC).", "Together these used 7.1 vCPU-minutes."]}}